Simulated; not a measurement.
{"series": "Guests making the same hops into vacancies of amorphous Zr₄₁Si₁₁N₄₈, in which only the guest changes", "guest": "Ga", "host": "amorphous Zr₄₁Si₁₁N₄₈", "what": "One Ga atom on a site of Zr, hopping into a vacancy of that site's element beside it. A real glass needn't diffuse by vacancies, which can close up, above all when it's warm.", "method": "Plane-wave PAW DFT in our DFT code, in neutral cells at the host's own lattice, with a Gaussian smearing of 0.1 eV and no vibrational terms. r²SCAN relaxed the atoms to about 0.025 eV/Å, and ran climbing-image elastic bands to 0.06, at the one k-point (¼, ¼, ¼) and without the program's default test that a top has only one unstable direction. Its energies are single points with a search for lower electronic states, on a shifted 2×2×2 mesh, with a smooth cutoff centred on 510 eV, and are extrapolated to no smearing. PBEsol and RPBE have the same structures, scaled to the host's volume in that functional, with no relaxation or search of their own, so a very low barrier can come out negative. They start from r²SCAN's state, or for a foreign guest from V to Ni afresh, with a moment on it.", "search": "The learned potential PET-MAD-S 1.6 tried 24 random vacancies, each with up to three of its nearest like atoms. 19 stayed open at both ends of a hop with a barrier, and each took its easiest such hop. r²SCAN ran 11 of them for the host's own atom, and these are among those that it confirmed. So they aren't a fair sample of all its sites, and probably favour that atom over a guest. A guest starts from that atom's band. The potential also relaxed three bowed paths for it, and r²SCAN ran the lowest that went another way, if that was about as low. Other neighbours' hops, and the vacancy's way back round the guest, weren't tried.", "definitions": "The substitution energy is that of exchanging a host atom for the guest, with both elements as reservoirs. It and the binding count from any lower state to which the host relaxed once its atom was put back (host_settled_by_eV). A vacancy's formation energy is against its own element too. The binding is positive where the guest makes the vacancy cheaper to form. The barrier is the path's top over its start. The activation over the host's own atom is the guest's barrier, less that atom's on the same hop and less the binding. An element's reference is its crystal, relaxed in each functional: orthorhombic (α) Ga; hexagonal close-packed Zr. A rate is (kT/h) exp(−barrier/kT), with that prefactor assumed, for a guest that is already at the start. It ignores the hop back, and so is no rate of diffusion. Neighbours lie within 0.45 Å of the sum of the two covalent radii. Charges and volumes are Bader's, and are null where the program warned of unstable basins at or beside the guest, and for Be, whose charges proved erratic. Moments are Hirshfeld's, and in a host that is otherwise no magnet a small one on the cell alone may be an artefact. atoms_near lists those within 3.6 Å of the guest, by their x, y and z from it in Å. band is at the one k-point, and gives each image's distance of the guest from its start in Å, and its energy in eV. Of the other bands, an unfinished one was usually stopped as too high, so its top is no saddle, and one to no well ends under 0.05 eV below its top. band's_warnings are the program's own codes. estimated_change_at_a_relaxed_volume_eV comes from the pressures and the bulk modulus, and isn't included in any value.", "lab_check": "This sort of host hasn't been checked. In metallic glasses, changes between guests in the main method's mean activation over the host's own atom missed those in measured activation energies of diffusion by 105% of their size.", "known_errors": "Sites differ, and one guest's barriers in one host scatter by a median 60% of their mean. A missed path leaves a barrier too high. Twice as many bowed paths from another seed moved 48 barriers by a mean of 0.000 eV (0.0% of their mean size). Going from the one k-point to the mesh moved 1309 barriers of voids and vacancies by a mean of 0.05 eV (5% of their mean size), and a 3×3×3 mesh then moved 16 voids' barriers by a mean of 0.02 eV (1% of their mean size). VASP's r²SCAN, on the same structures, differed from 23 barriers by a mean of 0.005 eV (0.5% of their mean size). The test of a top's order left 13 voids' barriers unchanged, 12 of them in metallic glasses. Three more, in trial cells of nitrides, gave no comparison, as the repeat found a lower start. No larger cell was tried.", "the_host": {"cells": "3 periodic cells with no surface, chosen from four or five for a low energy and no strong Bragg peak, though so small a cell can be partly ordered or demixed. Learned potentials quenched them from the melt (NEP89, under 1 GPa, at about 100 and 500 K/ps; PET-MAD-S 1.6 at about 200 K/ps), with springs to keep hot anions from pairing. The learned PET-MAD-S 1.6 annealed each briefly and kept whichever of 430 or more local disturbances, swaps of unlike atoms among them, lowered it, and r²SCAN relaxed it to about zero stress. Such a glass can still settle further, and a deposited film can be more porous, less pure or crystalline.", "atoms_in_a_cell": {"N": 54, "Si": 12, "Zr": 46}, "in_r²SCAN_without_spin": {"density_g_cm3": 5.44, "one_cell's_rough_bulk_modulus_GPa": 140, "states_at_the_Fermi_level_per_eV_and_atom": 0.15}}, "over_the_hops": {"on_Zr_sites": {"substitution_energy_eV": {"count": 4, "mean": {"r²SCAN": 3.18, "PBEsol": 3.22, "RPBE": 3.1}, "r²SCAN's_range": [2.65, 3.61], "r²SCAN's_standard_error": 0.22, "methods'_agreement_beyond_0.05_eV": {"on_each_member's_sign": {"agree": 4, "disagree": 0}, "on_each_pair's_order": {"agree": 5, "disagree": 0, "too_close_to_tell": 1}}}, "binding_to_the_vacancy_eV": {"count": 4, "mean": {"r²SCAN": -0.12, "PBEsol": -0.15, "RPBE": -0.04}, "r²SCAN's_range": [-0.27, 0.29], "r²SCAN's_standard_error": 0.14, "methods'_agreement_beyond_0.05_eV": {"on_each_member's_sign": {"agree": 4, "disagree": 0}, "on_each_pair's_order": {"agree": 3, "disagree": 2, "too_close_to_tell": 1}}}, "barrier_eV": {"count": 3, "mean": {"r²SCAN": 0.75, "PBEsol": 0.71, "RPBE": 0.7}, "r²SCAN's_range": [0.5, 1.17], "r²SCAN's_standard_error": 0.21, "methods'_agreement_beyond_0.05_eV": {"on_each_member's_sign": {"agree": 3, "disagree": 0}, "on_each_pair's_order": {"agree": 2, "disagree": 1}}}, "activation_over_the_host's_own_atom_eV": {"count": 3, "mean": {"r²SCAN": -0.92, "PBEsol": -0.96, "RPBE": -0.89}, "r²SCAN's_range": [-1.4, -0.09], "r²SCAN's_standard_error": 0.42, "methods'_agreement_beyond_0.05_eV": {"on_each_member's_sign": {"agree": 3, "disagree": 0}, "on_each_pair's_order": {"agree": 2, "disagree": 1}}}}}, "hops": [{"hop": 1, "cell": 1, "between_sites_of": "Zr", "no_barrier": "From both sites the guest relaxed to within 1 Å of one place, so it makes no hop between them.", "substitution_energy_eV": {"r²SCAN": 2.65, "PBEsol": 2.74, "RPBE": 2.6}, "binding_to_the_vacancy_eV": {"r²SCAN": -0.25, "PBEsol": -0.23, "RPBE": -0.14}, "barrier_of_the_host's_own_atom_eV": {"r²SCAN": 2.61, "PBEsol": 2.78, "RPBE": 2.51}, "vacancy's_formation_energy_with_no_guest_eV": {"r²SCAN": 1.91, "PBEsol": 2.04, "RPBE": 1.53}, "in_r²SCAN": {"with_no_vacancy": {"distance_from_the_site_Å": 0.4, "neighbours": {"N": {"count": 3, "shortest_Å": 1.96, "mean_Å": 1.98}, "Si": {"count": 1, "shortest_Å": 2.43, "mean_Å": 2.43}, "Zr": {"count": 4, "shortest_Å": 2.87, "mean_Å": 3.13}}, "charge_e": 1.2, "volume_Å³": 11.6, "moment_μB": 0.0}, "at_the_start": {"neighbours": {"N": {"count": 3, "shortest_Å": 1.91, "mean_Å": 1.99}, "Si": {"count": 1, "shortest_Å": 2.44, "mean_Å": 2.44}, "Zr": {"count": 4, "shortest_Å": 2.91, "mean_Å": 3.24}}, "charge_e": 1.22, "volume_Å³": 12.3, "moment_μB": 0.0, "atoms_near": "N 1.09 1.46 -0.57; N 1.07 -1.71 -0.15; N -0.57 -0.31 1.93; Si -2.00 -1.03 -0.95; Zr -0.06 -2.50 1.47; N -2.54 1.75 0.60; Zr -0.05 -2.82 -1.67; Zr -1.71 1.56 2.45; Zr 2.25 1.22 -2.26; Zr -1.14 0.26 -3.25; Zr 2.19 2.68 0.65"}}}, {"hop": 2, "cell": 2, "between_sites_of": "Zr", "doubts": ["Some of these results are doubtful; see the notes after them."], "barrier_eV": {"r²SCAN": 0.5, "PBEsol": 0.64, "RPBE": 0.37}, "end_over_start_eV": {"r²SCAN": 0.34, "PBEsol": 0.49, "RPBE": 0.27}, "substitution_energy_eV": {"r²SCAN": 3.44, "PBEsol": 3.48, "RPBE": 3.4}, "binding_to_the_vacancy_eV": {"r²SCAN": -0.27, "PBEsol": -0.33, "RPBE": -0.06}, "activation_over_the_host's_own_atom_eV": {"r²SCAN": -1.28, "PBEsol": -1.23, "RPBE": -1.34}, "barrier_of_the_host's_own_atom_eV": {"r²SCAN": 2.05, "PBEsol": 2.2, "RPBE": 1.78}, "vacancy's_formation_energy_with_no_guest_eV": {"r²SCAN": 2.21, "PBEsol": 2.77, "RPBE": 2.02}, "log10_of_the_hop's_rate_per_s": {"100 °C": {"r²SCAN": 6.1, "PBEsol": 4.3, "RPBE": 7.9, "spread": 3.6}, "400 °C": {"r²SCAN": 9.4, "PBEsol": 8.4, "RPBE": 10.4, "spread": 2.0}}, "in_r²SCAN": {"with_no_vacancy": {"distance_from_the_site_Å": 0.1, "neighbours": {"N": {"count": 5, "shortest_Å": 2.01, "mean_Å": 2.09}, "Zr": {"count": 6, "shortest_Å": 2.93, "mean_Å": 3.06}}, "charge_e": 1.58, "volume_Å³": 8.9, "moment_μB": 0.0, "cell's_moment_μB": 0.6}, "at_the_start": {"neighbours": {"N": {"count": 3, "shortest_Å": 1.92, "mean_Å": 2.01}, "Si": {"count": 1, "shortest_Å": 2.43, "mean_Å": 2.43}, "Zr": {"count": 5, "shortest_Å": 3.02, "mean_Å": 3.22}}, "charge_e": 1.29, "volume_Å³": 11.7, "moment_μB": 0.0, "atoms_near": "N 0.22 -0.32 1.88; N 1.38 -0.93 -1.00; N -0.84 1.98 0.15; Si -1.77 -0.67 -1.51; N 2.46 1.23 1.17; Zr -0.50 1.64 2.48; N 1.43 1.94 -1.84; Zr -0.71 2.35 -2.06; Zr 2.36 -0.67 2.13; Zr -2.99 1.23 0.32; Zr 0.55 -2.67 -2.00; Zr 1.68 0.19 -3.02"}, "at_the_top": {"neighbours": {"N": {"count": 2, "shortest_Å": 1.86, "mean_Å": 1.88}, "Si": {"count": 1, "shortest_Å": 2.37, "mean_Å": 2.37}, "Zr": {"count": 3, "shortest_Å": 3.02, "mean_Å": 3.24}}, "charge_e": 1.18, "volume_Å³": 13.3, "moment_μB": 0.0, "atoms_near": "N 0.31 0.43 1.79; N 1.51 -0.26 -1.12; Si -1.70 0.32 -1.61; N -0.46 -2.63 -0.44; Zr 0.69 -2.04 -2.12; N -0.98 3.07 0.00; Zr 2.50 0.21 2.13; Zr -0.38 2.47 2.32; N 2.51 2.08 1.18; Zr -2.33 -2.35 -1.28"}, "moving_most_across_the_top": "N, 2.7 Å from the guest", "at_the_end": {"neighbours": {"N": {"count": 3, "shortest_Å": 1.9, "mean_Å": 1.97}, "Si": {"count": 1, "shortest_Å": 2.46, "mean_Å": 2.46}, "Zr": {"count": 3, "shortest_Å": 2.89, "mean_Å": 3.16}}, "charge_e": 1.36, "volume_Å³": 11.8, "moment_μB": 0.0}, "jump_Å": 1.23, "neighbours_left_behind": 4, "other_atoms_that_moved_over_1_Å": ["N 1.2"], "band": [[0.0, 0.0], [0.2, 0.03], [0.4, 0.08], [0.5, 0.24], [0.5, 0.35], [0.6, 0.47], [0.8, 0.56], [0.9, 0.55], [1.1, 0.45], [1.2, 0.38]], "moved_with_spin": false, "rise_in_the_cell's_pressure_from_start_to_top_GPa": 0.55, "estimated_change_at_a_relaxed_volume_eV": {"barrier": 0.02}}, "notes_on_the_results": {"doubts": ["At the end, the guest lies over 1 Å from its place in the hop of the host's own atom."]}}, {"hop": 3, "cell": 2, "between_sites_of": "Zr", "barrier_eV": {"r²SCAN": 0.59, "PBEsol": 0.33, "RPBE": 0.5}, "end_over_start_eV": {"r²SCAN": -0.54, "PBEsol": -0.75, "RPBE": -0.43}, "substitution_energy_eV": {"r²SCAN": 3.01, "PBEsol": 3.18, "RPBE": 3.0}, "binding_to_the_vacancy_eV": {"r²SCAN": 0.29, "PBEsol": 0.2, "RPBE": 0.31}, "activation_over_the_host's_own_atom_eV": {"r²SCAN": -0.09, "PBEsol": -0.18, "RPBE": -0.26}, "barrier_of_the_host's_own_atom_eV": {"r²SCAN": 0.39, "PBEsol": 0.32, "RPBE": 0.45}, "vacancy's_formation_energy_with_no_guest_eV": {"r²SCAN": 4.47, "PBEsol": 4.95, "RPBE": 3.87}, "log10_of_the_hop's_rate_per_s": {"100 °C": {"r²SCAN": 4.9, "PBEsol": 8.4, "RPBE": 6.1, "spread": 3.5}, "400 °C": {"r²SCAN": 8.7, "PBEsol": 10.6, "RPBE": 9.4, "spread": 1.9}}, "in_r²SCAN": {"with_no_vacancy": {"distance_from_the_site_Å": 0.3, "neighbours": {"N": {"count": 4, "shortest_Å": 1.89, "mean_Å": 1.97}, "Zr": {"count": 7, "shortest_Å": 2.9, "mean_Å": 3.11}}, "charge_e": 1.59, "volume_Å³": 9.2, "moment_μB": 0.0}, "at_the_start": {"neighbours": {"N": {"count": 3, "shortest_Å": 1.94, "mean_Å": 2.12}, "Zr": {"count": 6, "shortest_Å": 2.78, "mean_Å": 3.08}}, "charge_e": 0.69, "volume_Å³": 15.5, "moment_μB": 0.0, "atoms_near": "N -0.58 -0.69 1.72; N 2.06 -0.50 0.26; N 0.26 2.11 0.83; Zr -1.91 -0.91 -1.80; Zr -0.40 1.15 2.72; N 0.00 -2.09 -2.13; Zr 2.34 1.57 1.18; Zr 1.49 -2.09 1.82; Zr 0.61 2.89 -1.16; N 1.50 1.49 -2.40; Zr 0.64 -0.24 -3.25; Zr 2.00 -2.44 -1.33; N 0.94 -3.34 0.19"}, "at_the_top": {"neighbours": {"N": {"count": 3, "shortest_Å": 1.89, "mean_Å": 1.99}, "Zr": {"count": 5, "shortest_Å": 2.93, "mean_Å": 3.08}}, "charge_e": 1.22, "volume_Å³": 13.7, "moment_μB": 0.0, "atoms_near": "N -0.56 -0.03 1.80; N 1.99 0.25 0.31; N -0.13 -1.00 -1.77; N 0.97 -2.47 0.32; Zr 1.58 -1.36 2.07; Zr -2.17 -0.12 -1.97; Zr 2.20 -1.63 -1.11; Zr 0.67 0.60 -3.13; N 0.34 3.10 1.05; Zr -0.39 1.88 2.73; Zr 2.33 2.31 1.29; N 1.49 2.29 -2.24; N 2.55 -0.07 -2.50"}, "moving_most_across_the_top": "the guest", "at_the_end": {"neighbours": {"N": {"count": 4, "shortest_Å": 1.93, "mean_Å": 2.01}, "Zr": {"count": 4, "shortest_Å": 2.9, "mean_Å": 3.15}}, "charge_e": 1.61, "volume_Å³": 10.5, "moment_μB": 0.0}, "jump_Å": 2.23, "neighbours_left_behind": 6, "other_atoms_that_moved_over_1_Å": [], "band": [[0.0, 0.0], [0.1, 0.05], [0.4, 0.2], [0.6, 0.37], [0.8, 0.53], [1.1, 0.31], [1.4, 0.03], [1.6, -0.3], [1.9, -0.5], [2.1, -0.51], [2.2, -0.58]], "moved_with_spin": false, "rise_in_the_cell's_pressure_from_start_to_top_GPa": -0.11, "estimated_change_at_a_relaxed_volume_eV": {"barrier": 0.0}}}, {"hop": 4, "cell": 3, "between_sites_of": "Zr", "barrier_eV": {"r²SCAN": 1.17, "PBEsol": 1.14, "RPBE": 1.23}, "end_over_start_eV": {"r²SCAN": 0.68, "PBEsol": 0.78, "RPBE": 0.58}, "substitution_energy_eV": {"r²SCAN": 3.61, "PBEsol": 3.47, "RPBE": 3.38}, "binding_to_the_vacancy_eV": {"r²SCAN": -0.26, "PBEsol": -0.23, "RPBE": -0.28}, "activation_over_the_host's_own_atom_eV": {"r²SCAN": -1.4, "PBEsol": -1.46, "RPBE": -1.06}, "barrier_of_the_host's_own_atom_eV": {"r²SCAN": 2.83, "PBEsol": 2.83, "RPBE": 2.58}, "vacancy's_formation_energy_with_no_guest_eV": {"r²SCAN": 5.22, "PBEsol": 5.4, "RPBE": 4.23}, "log10_of_the_hop's_rate_per_s": {"100 °C": {"r²SCAN": -2.9, "PBEsol": -2.6, "RPBE": -3.8, "spread": 1.2}, "400 °C": {"r²SCAN": 4.4, "PBEsol": 4.6, "RPBE": 3.9, "spread": 0.7}}, "in_r²SCAN": {"with_no_vacancy": {"distance_from_the_site_Å": 0.3, "neighbours": {"N": {"count": 4, "shortest_Å": 1.93, "mean_Å": 2.0}, "Zr": {"count": 3, "shortest_Å": 3.01, "mean_Å": 3.26}}, "charge_e": 1.64, "volume_Å³": 10.8, "moment_μB": 0.0}, "at_the_start": {"neighbours": {"N": {"count": 4, "shortest_Å": 1.89, "mean_Å": 1.96}, "Zr": {"count": 2, "shortest_Å": 2.97, "mean_Å": 3.15}}, "charge_e": 1.68, "volume_Å³": 10.4, "moment_μB": 0.0, "atoms_near": "N 0.47 1.20 1.39; N -1.73 -0.61 0.70; N 1.23 -1.45 0.61; N 0.61 0.77 -1.74; Zr 1.26 -0.36 2.66; N -1.90 -0.94 -2.36; Zr -3.07 -1.12 -0.65; Zr -1.21 1.01 -3.16; Zr 1.63 2.77 -1.54; Zr 0.84 -3.47 0.40"}, "at_the_top": {"neighbours": {"N": {"count": 3, "shortest_Å": 1.85, "mean_Å": 1.93}, "Zr": {"count": 3, "shortest_Å": 3.24, "mean_Å": 3.3}}, "charge_e": 1.65, "volume_Å³": 10.9, "moment_μB": 0.0, "cell's_moment_μB": 0.7, "atoms_near": "N 0.94 0.64 1.45; N -1.26 -1.27 0.68; N 1.05 0.17 -1.72; N -1.70 1.96 -0.12; N 1.92 -2.00 0.80; N -1.41 -1.60 -2.41; Zr -2.56 -1.86 -0.72; Zr -0.73 0.35 -3.21; Zr 1.82 -0.93 2.67; Zr 2.26 1.95 1.88; Zr 2.36 2.00 -1.84"}, "moving_most_across_the_top": "the guest", "at_the_end": {"neighbours": {"N": {"count": 4, "shortest_Å": 1.89, "mean_Å": 1.99}, "Zr": {"count": 2, "shortest_Å": 3.06, "mean_Å": 3.22}}, "charge_e": 1.7, "volume_Å³": 10.1, "moment_μB": 0.0}, "jump_Å": 2.84, "neighbours_left_behind": 3, "other_atoms_that_moved_over_1_Å": ["Si 1.3", "Si 1.2", "N 1.1"], "band": [[0.0, 0.0], [0.0, 0.07], [0.1, -0.02], [0.2, 0.39], [0.9, 1.16], [1.7, 0.64], [2.1, 0.65], [2.1, 0.67], [2.2, 0.69], [2.2, 0.51], [2.8, 0.61]], "band's_warnings": ["neb_end_point"], "moved_with_spin": false, "rise_in_the_cell's_pressure_from_start_to_top_GPa": -0.79, "estimated_change_at_a_relaxed_volume_eV": {"barrier": 0.05}}}], "run_times": ["r²SCAN relaxations and elastic bands in our DFT code, for a hop into a vacancy, 4 runs (111 atoms): 23 to 46 s each on one H200.", "searches for lower electronic states, and single points in r²SCAN, PBEsol and RPBE, in our DFT code, 7 runs (111 to 112 atoms): 25 to 129 s each on one H200.", "a search for paths on the learned potential PET-MAD-S 1.6, 4 runs (111 atoms): 643 to 1,051 s each on 4 vCPUs (AMD EPYC).", "r²SCAN relaxations and elastic bands in our DFT code, for a hop into a vacancy, 4 runs (111 atoms): 26 to 47 s each on one H100.", "searches for lower electronic states, and single points in r²SCAN, PBEsol and RPBE, in our DFT code, 8 runs (111 to 112 atoms): 30 to 102 s each on one H100.", "r²SCAN relaxations in our DFT code, of a guest on the host's site, 4 runs (112 atoms): 104 to 168 s each on 8 vCPUs (AMD EPYC 9755).", "r²SCAN relaxation of an element's crystal in our DFT code, 2 runs (2 to 4 atoms): 12 to 23 s each on 8 vCPUs (AMD EPYC).", "PBEsol relaxation of an element's crystal in our DFT code, 2 runs (2 to 4 atoms): 8 to 18 s each on 8 vCPUs (AMD EPYC).", "RPBE relaxation of an element's crystal in our DFT code, 2 runs (2 to 4 atoms): 9 to 18 s each on 8 vCPUs (AMD EPYC)."]}